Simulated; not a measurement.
{"formula": "CsAuF4", "space_group": "Immm", "property": "elastic stiffness", "method": {"name": "r²SCAN, from the stresses under strains of about 1% with the atoms relaxed, at 0 K", "program": "dft", "known_error": "In our tests of r²SCAN on semiconductors and insulators without moments, the bulk modulus was typically 6% from the measured one (167 crystals), and the shear modulus 4%, mostly too high (57)."}, "notes": ["The constants are the independent ones, in Voigt's notation, with x along a and y in the plane of a and b.", "The first three moduli are a polycrystal's, as Hill's means of Reuss's and Voigt's bounds, and they give the sound speeds and the Debye temperature. The hydrostatic bulk modulus is a single crystal's, in the limit of zero pressure. The minimum conductivity is Cahill's estimate of what vibrations alone would carry in the same solid fully disordered, at high temperature, and isn't the crystal's.", "An elastically stable crystal can still have unstable vibrations.", "The values leave out spin–orbit coupling.", "The remaining notes are on the crystal's structure and ground state.", "In our tests on compounds of Rh, Ir, Pd, Pt or Au with oxygen or a halogen, the gap in r²SCAN was typically 30 to 50% narrower than HSE06's, which may itself be too wide.", "With spin–orbit coupling a gap in r²SCAN is usually too narrow, so it needn't be nearer the real one than the gap without."], "values": {"bulk_modulus_GPa": 22.2, "shear_modulus_GPa": 9.1, "young_modulus_GPa": 24.1, "poisson_ratio": 0.32, "elastically_stable": true, "elastic_constants_GPa": {"C11": 28.0, "C12": 7.7, "C13": 14.0, "C22": 40.0, "C23": 24.6, "C33": 58.0, "C44": 9.7, "C55": 9.8, "C66": 4.2}, "density_g_per_cm3": 5.95, "hydrostatic_bulk_modulus_GPa": 20.1, "bulk_modulus_bounds_GPa": [20.1, 24.3], "shear_modulus_bounds_GPa": [8.2, 10.1], "universal_anisotropy_index": 1.3, "bulk_over_shear_modulus": 2.43, "young_moduli_along_x_y_z_GPa": [24.5, 29.4, 39.6], "linear_compressibilities_along_x_y_z_per_TPa": [29.5, 17.7, 2.6], "longitudinal_sound_speed_km_per_s": 2.4, "transverse_sound_speed_km_per_s": 1.24, "mean_sound_speed_km_per_s": 1.39, "debye_temperature_K": 155, "minimum_lattice_thermal_conductivity_W_per_m_K": 0.38}, "structure": {"cell": {"a": 5.384, "b": 6.64, "c": 12.676}, "sites": [["Cs", "4i", 0, 0, 0.2162], ["Au", "2b", 0, 0.5, 0.5], ["Au", "2d", 0.5, 0, 0.5], ["F", "4g", 0, 0.2095, 0], ["F", "4j", 0.5, 0, 0.3472], ["F", "8l", 0, 0.2983, 0.3899]], "relaxed_in": "r²SCAN", "starting_structure": "a calculated one from the Materials Project"}, "ground_state": {"method": "r²SCAN", "program": "dft", "energy_above_hull_meV_per_atom": 0, "magnetic_order": "none"}, "run_times": {"this_property": ["r²SCAN relaxation in a fixed cell for the elastic constants, 7 runs (12 atoms, 96 k-points): from 11 s (4 steps) to 18 s (5 steps) on 16 vCPUs (AMD EPYC), summing to 97 s."]}}